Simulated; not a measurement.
{"property": "binding of a point defect to a dislocation", "host": "GaAs", "host_structure": "zinc-blende", "dislocation": "30° Shockley partial", "burgers_vector": "1/6⟨112⟩, 2.31 Å long", "line": "⟨110⟩", "glide_plane": "{111}", "core": "Ga core", "form": "glide set, with its core atoms paired along the line", "defect": "Ti in place of Ga", "series": ["Substitutes for Ga, and its vacancy, at the 30° Shockley partial (Ga core) in GaAs, by defect", "Ti in place of Ga at the dislocations of GaAs, by dislocation"], "definition": "The defect's energy in the perfect crystal less that at its best place found at the core, each over the same cell without it, so that a positive value means attraction. The defect is defined by the atoms added and removed, and may take any shape. The main value has the Fermi level at the middle of each method's own gap, and on each side the charge that HSE06 makes stable there, among those found. The cores' own bands keep their filling.", "cell": "A periodic cell of 576 atoms, 16.0 Å long along the line, has two straight dislocations of opposite sign, joined by a ribbon of intrinsic stacking fault. Each lies 19 Å from the nearest other, and the cell was strained to cancel its mean stress, except along the line. The two cores are chemically unlike, and can carry opposite charges, which shifts each one's electrostatic potential. One dislocation takes the defect.", "method": "Plane-wave PAW DFT in our DFT code, at 0 K, with no vibrations or spin–orbit coupling. Every run has a cutoff of 330 eV (the middle of its fade, and below the program's default for many elements), with our DFT code's larger frozen core for As, and Gaussian smearing of 0.01 eV. r²SCAN relaxed the structures, at its own lattice. The values in HSE06 and a dielectric-dependent r²SCAN hybrid (8.6% exact exchange, which is 1/ε∞ in r²SCAN) are single points on those. Each supercell's energy follows our DFT code's search for lower electronic states, magnetic ones included. The reference is a perfect supercell of 576 atoms with the same length along the line. Forces are under 0.02 eV/Å, at the k-point (¼, ¼, ¼). Charged cells have Kumagai and Oba's correction, with r²SCAN's static permittivity (a mean of 13.7), and the two cells are aligned by the potential at the atoms farthest from the cores. A charge counts only where our own test finds its carriers bound to the defect, and not spread through the cell or along a core. A carrier that only a hybrid's own relaxation would trap is missed.", "search": "At the core the learned potential PET-MAD made 62 relaxations, from unlike sites and from random leaps. At each charge of the main search another learned potential relaxed 42 starts. DFT relaxed 17 structures: the lowest of those and some sites picked for their strain or bonding, and at other charges its own lowest and some with a bond opened, and some for their likeness to the crystal's best. The perfect crystal was searched likewise, with 3 in DFT.", "known_errors": "This kind of calculation missed its small check against measurements. In Si, r²SCAN binds neutral O 44% and neutral B 90% more strongly than measured, and neutral Au 53% more weakly, though measurements average over sites. A weaker check of sites, mostly against images of nitride alloys, passed with 9 of 10: in eight cases in GaN, AlN and diamond (four from one experiment) r²SCAN puts the solute on the observed side of the core, as its size alone would, and in GaN it picks the dislocation that gathers more Al, but not the one that gathers more Mg. Binding energies in other hosts, and the charge levels, are unchecked. In 15 repeats, a cell with 1.8 times the atoms changed r²SCAN's binding by 0.025 eV (3%) on average, and by up to 0.08 eV (20%) for a charged dopant in GaAs. In 5, a longer line changed it by 0.016 eV (1%) on average. In 29 random cases, two searches from different seeds, one twice as wide and neither with exchanges of atoms, gave main values within 0.05 eV in 25. For a vacancy and an interstitial in SiC they differed by 0.6 and 0.7 eV (19 and 66%). In 6 cases the energy at some charge differed by over 0.1 eV, so the other charges and the levels are less sure. On 67 bindings in 14 semiconductors, r²SCAN in VASP differed by 0.024 eV (2%) on average, and at most by 0.18 eV (43%), for Cu in InP. That leaves out five in which VASP ended in another spin state, and those in which it gave no value. In 58 tests of r²SCAN, PBEsol and RPBE on small cells, these settings gave forces within 0.5% of those at 600 eV with the default cores.", "charge": {"at_the_core": 0, "in_the_perfect_crystal": 0}, "binding_energy_eV": {"r²SCAN": 0.41, "HSE06": 0.41, "dielectric-dependent r²SCAN hybrid": 0.42}, "agreement": "All find attraction. They span 0.01 eV, or 2% of their mean size.", "by_charge": {"+1": {"r²SCAN at the core": "4 As at 2.46–2.50 Å, 0.0 μB", "r²SCAN in the perfect crystal": "4 As at 2.47–2.48 Å, 0.0 μB", "binding_eV": {"r²SCAN": 0.55, "HSE06": 0.54}}, "0": {"r²SCAN at the core": "4 As at 2.52–2.57 Å, 1.0 μB", "r²SCAN in the perfect crystal": "4 As at 2.51 Å, 1.0 μB", "binding_eV": {"r²SCAN": 0.41, "HSE06": 0.41}}, "−1": {"r²SCAN at the core": "changes the other dislocation's bonds, probably by passing carriers to it", "r²SCAN in the perfect crystal": "4 As at 2.52 Å, 2.0 μB"}}, "charge_levels": {"about": "Transitions between the charges that count, in eV above the perfect crystal's valence edge, so with no shallow, hydrogen-like ones. HSE06 has only the charges that r²SCAN makes stable in or near its gap, at the core or in the crystal. The core's are given only within the window in which the clean core stays neutral, as judged by the clean array's bands and by opening a bond to trap two carriers.", "r²SCAN": {"crystal's_gap": 0.96, "in_the_perfect_crystal": {"+1/0": 0.37}, "window": [0.18, 0.88], "at_the_core": {"+1/0": 0.52}, "binding_eV_with_the_Fermi_level_at_the_window's_ends": [0.55, 0.41]}, "HSE06": {"crystal's_gap": 1.36, "in_the_perfect_crystal": {"+1/0": 0.29, "0/−1": 1.17}, "window": [0.42, 1.27], "at_the_core": "none found", "binding_eV_with_the_Fermi_level_at_the_window's_ends": [0.41, 0.31]}}, "by_place": {"about": "r²SCAN's binding at each unlike place that it relaxed, with the charge 0 there and in the perfect crystal.", "columns": ["x from the core's middle (Å)", "y", "the clean site's volume (% over the crystal's)", "nearest atoms", "binding (eV)"], "rows": [[1.8, -2.7, 5.0, "4 As at 2.52–2.57 Å", 0.41], [1.8, -2.7, 4.0, "4 As at 2.51–2.57 Å", 0.37], [3.2, 0.5, 1.4, "4 As at 2.49–2.55 Å", 0.35], [3.0, 0.4, -3.3, "4 As + 1 Ga at 2.49–3.03 Å", 0.32], [-2.9, 0.5, -3.2, "4 As + 1 Ga at 2.49–3.05 Å", 0.24], [-0.9, 3.6, -4.7, "4 As at 2.47–2.55 Å", 0.09], [11.1, -9.4, 0.0, "4 As at 2.50–2.51 Å", 0.01, "between the dislocations"], [0.2, 0.6, -0.4, "3 As + 1 Ga at 2.48–2.63 Å", -0.38]]}, "structures_in_r²SCAN": {"about": "Of the main states. Atoms are given in Å from the guest, with z along the line, and at the core y normal to {111}. The crystal's nearest neighbours are 2.45 Å apart. A Löwdin charge depends on its basis, and suits only a comparison of the two places.", "clean_core": {"period_ang": 8.02, "in_8.02_ang_of_line": {"rings_of_3_4_5_or_7_atoms": {"5": 3}, "atoms_without_their_four_usual_neighbours": {"Ga bonded to 3 As and 1 Ga": 2}}, "shortest_and_longest_bonds_ang": {"Ga–As": [2.41, 2.56], "Ga–Ga": [2.48, 2.48]}, "least_and_greatest_bond_angle_deg": [88, 129]}, "at_the_core": {"ang_from_the_core's_middle": 3.2, "side": "away from the extra half-plane (stretched)", "clean_site's_Voronoi_volume_percent_over_the_crystal's": 5.0, "clean_site's_neighbours": {"As": 4}, "electron's_potential_energy_at_the_clean_site_over_the_far_atoms'_eV": 0.03, "nearest_atoms": "4 As at 2.52–2.57 Å", "ang_off_its_site": 0.08, "host_atoms_that_moved_over_0.3_bonds": 0, "Lowdin_charge_e": 0.93, "moment_added_to_the_cell_muB": 1.0, "guest's_Hirshfeld_moment_muB": 0.93, "atoms": ["Ti 0.00 0.00 0.00", "As 0.29 2.44 0.54", "As 1.24 -0.96 -1.99", "As 1.31 -0.88 1.99", "As -2.37 -0.84 -0.55", "Ga -3.55 -0.04 1.44", "Ga 1.49 3.21 -1.49", "Ga 0.14 -0.07 4.00", "Ga 0.11 -0.09 -4.01", "Ga 1.21 -3.35 1.89", "Ga 3.60 -0.11 -1.89", "Ga -2.34 -3.31 -0.38", "Ga -1.74 3.45 1.57", "Ga 1.21 -3.40 -2.12", "Ga 3.66 -0.11 2.12", "As -2.25 -0.80 3.52", "As 0.45 2.33 -3.56", "Ga 1.61 3.21 2.48"]}, "in_the_perfect_crystal": {"nearest_atoms": "4 As at 2.51 Å", "ang_off_its_site": 0.0, "host_atoms_that_moved_over_0.3_bonds": 0, "Lowdin_charge_e": 0.92, "moment_added_to_the_cell_muB": 1.0, "guest's_Hirshfeld_moment_muB": 0.88, "relaxation_volume_from_the_cell's_pressure_ang3": 5.9, "atoms": ["Ti 0.00 0.00 0.00", "As 1.20 -0.85 -2.04", "As -0.02 2.51 0.00", "As 1.20 -0.85 2.04", "As -2.37 -0.82 0.00", "Ga 0.00 0.00 4.02", "Ga 0.00 0.00 -4.02", "Ga 2.32 3.28 0.00", "Ga -2.32 -3.28 0.00", "Ga -1.17 3.30 -2.01", "Ga -1.17 3.30 2.01", "Ga -3.50 0.00 -2.01", "Ga -3.50 0.00 2.01", "Ga 3.50 -0.01 2.02", "Ga 1.17 -3.30 -2.02", "Ga 3.50 -0.01 -2.02", "Ga 1.17 -3.30 2.02"]}}, "run_times": ["r²SCAN relaxation of the host alone in the dipole's cell, with a search for lower electronic states, in our DFT code (576 atoms): 48 s on one H200.", "a search of a defect's sites and shapes, with the learned potential PET-MAD, 2 runs (576 atoms): 213 to 218 s each on 16 vCPUs (AMD EPYC).", "r²SCAN relaxation of the defect in the dipole's cell, with a search for lower electronic states, in our DFT code, 17 runs (576 atoms): 82 to 301 s each on one H100.", "relaxations with a learned potential, and not DFT, 6 runs (576 atoms): 4 to 10 s each on one shared H100.", "HSE06 single point of the defect in the dipole's cell, with a search for lower electronic states, in our DFT code, 3 runs (576 atoms): 125 to 315 s each on one H100.", "HSE06 single point of the host alone in the dipole's cell, with a search for lower electronic states, in our DFT code (576 atoms): 93 s on one H100.", "r²SCAN relaxation of carriers that the clean core traps, in the dipole's cell, with a search for lower electronic states, in our DFT code, 2 runs (576 atoms): 45 to 261 s each on one H200.", "HSE06 single point of carriers that the clean core traps, in the dipole's cell, with a search for lower electronic states, in our DFT code (576 atoms): 93 s on one H200.", "dielectric-dependent r²SCAN hybrid single point of the defect in the dipole's cell, with a search for lower electronic states, in our DFT code (576 atoms): 300 s on one H100.", "dielectric-dependent r²SCAN hybrid single point of the host alone in the dipole's cell, with a search for lower electronic states, in our DFT code (576 atoms): 113 s on one H200.", "r²SCAN relaxation of the host alone in the perfect supercell, with a search for lower electronic states, in our DFT code (576 atoms): 41 s on one H100.", "r²SCAN relaxation of the defect in the perfect supercell, with a search for lower electronic states, in our DFT code, 3 runs (576 atoms): 82 to 144 s each on one H100.", "HSE06 single point of the defect in the perfect supercell, with a search for lower electronic states, in our DFT code, 3 runs (576 atoms): 124 to 428 s each on one H100.", "HSE06 single point of the host alone in the perfect supercell, with a search for lower electronic states, in our DFT code (576 atoms): 87 s on one H200.", "dielectric-dependent r²SCAN hybrid single point of the defect in the perfect supercell, with a search for lower electronic states, in our DFT code (576 atoms): 572 s on one H100.", "dielectric-dependent r²SCAN hybrid single point of the host alone in the perfect supercell, with a search for lower electronic states, in our DFT code (576 atoms): 114 s on one H200."]}